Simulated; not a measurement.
{"formula": "U2Pd2In", "space_group": "P4/mbm", "property": "orbital make-up of the electronic states", "method": {"name": "r²SCAN, with Löwdin's projections of the states", "program": "our DFT code", "known_error": "In our tests on 61 crystals, our DFT code and VASP agreed within 0.05 eV on a centre and 1 point on a share nine times in ten, but another choice of orbitals often changes a share by 10 to 60% of itself, and typically moves a centre by 0.1 eV, or by 0.3 for an early metal's d and 0.7 for a metal's p."}, "notes": ["Our DFT code projects the states on free atoms' orbitals, made orthogonal by Löwdin's method, and our own script averages over energy, so counts and shares are approximate.", "A shell's centre is the mean energy of the middle 80% of its filled states, over all its element's atoms, and its marks are the means around their 10% and 90% points. Its count includes its share of the bonds, so a formally empty shell has one too.", "Energies are from the Fermi level, and states are counted down to −12 eV, or −17 for U 6d, In 5s and In 5p. A shell may have gaps between its marks, so its centre is a mean and needn't be a level. Weight in a distant band can pull a mark far out, and the centre too.", "In reality the 5f states of U are much changed by spin–orbit coupling and by correlation, which are left out, so their figures are only a rough guide.", "Densities of states are of both spins, and are converged to about 5%, except beside narrow peaks and in dips. Those at the Fermi level are averaged over about 0.1 eV, so beside a steep edge they take in its tail.", "The rest of the states lies in shells that aren't named, such as most elements' outer s, or in no orbital, as between the atoms. Most metals' empty p shells aren't projected on, so their neighbours' counts and shares take in part of that weight.", "The d shell of U is wide enough to take in part of the neighbours' states, so its weight in the filled states and at the Fermi level can be too high.", "These states are calculated without spin–orbit coupling, which would split In 5p.", "The remaining notes are on the crystal's structure and ground state.", "A partly filled 5f shell has several states in r²SCAN, and a calculation can end in one that is up to 0.1 eV per atom above the lowest, with another gap and another ranking of the magnetic orders. In our tests, r²SCAN's volumes for metals with moments on uranium ran from 4% too small to 7% too large.", "DFT can miss strong correlation in the 5f bands of uranium, so the real states at the Fermi level may be quite different.", "r²SCAN can give a metal moments that are too large, or that the real one lacks, and can choose the wrong order."], "caution": "The crystal's structure or ground state is in some doubt; see the notes after the results.", "values": {"filled_shells": {"U 6d": {"electrons_per_atom": 2.5, "centre_eV": -2.56, "lower_mark_eV": -5.3, "upper_mark_eV": -0.4}, "U 5f": {"electrons_per_atom": 3.0, "centre_eV": -0.52, "lower_mark_eV": -2.3, "upper_mark_eV": -0.2}, "Pd 4d": {"electrons_per_atom": 9.1, "centre_eV": -3.8, "lower_mark_eV": -4.7, "upper_mark_eV": -2.7}, "In 5s": {"electrons_per_atom": 1.1, "centre_eV": -5.57, "lower_mark_eV": -6.9, "upper_mark_eV": -2.0}, "In 5p": {"electrons_per_atom": 2.0, "centre_eV": -2.15, "lower_mark_eV": -4.5, "upper_mark_eV": -0.4}}, "states_at_the_fermi_level_per_eV_per_atom": 0.97, "mean_states_per_eV_per_atom_in_ranges_from_the_fermi_level": {"−1.5 to 0 eV": 1.2, "−0.3 to 0 eV": 1.64, "0 to 0.3 eV": 0.77, "0 to 1.5 eV": 1.39}, "shares_at_the_fermi_level_percent": {"U 5f": 54, "U 6d": 25, "In 5p": 8, "Pd 4d": 7, "In 5s": 1, "the rest": 6}, "states_at_the_fermi_level_per_eV_per_atom_of_its_element": {"U 6d": 0.6, "U 5f": 1.32, "Pd 4d": 0.16, "In 5s": 0.03, "In 5p": 0.39}}, "structure": {"cell": {"a": 7.682, "c": 3.864}, "sites": [["U", "4g", 0.1726, 0.6726, 0], ["Pd", "4h", 0.3695, 0.8695, 0.5], ["In", "2b", 0, 0, 0.5]], "relaxed_in": "r²SCAN", "starting_structure": "a calculated one from the Materials Project"}, "ground_state": {"method": "r²SCAN", "program": "our DFT code", "energy_above_hull_meV_per_atom": 38, "magnetic_order": "antiferromagnetic"}, "notes_on_the_results": {"notes": ["Within 1.5 eV of the Fermi level the density of states, per eV and atom and averaged over about 0.1 eV, is highest (3.29) at +1.30 eV. Within 1.5 eV of the Fermi level it is lowest (0.51) at −1.45 eV.", "The remaining notes are on the crystal's structure and ground state.", "The ground state's moments on uranium are the spins alone, without the orbital moments that spin–orbit coupling brings. The real moments on uranium, and their order, may be quite different, and in many such metals they vanish."]}, "run_times": {"this_property": ["Our DFT code, r²SCAN single point with density of states (10 atoms, 225 k-points, 1,377-point k-mesh for the density of states, spin-polarised): 84 s on 16 vCPUs (AMD EPYC)."]}}